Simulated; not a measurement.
{"formula": "Ba4As", "space_group": "Fdd2", "property": "magnetic moments under pressure", "method": {"name": "r²SCAN+rVV10, from cells of slightly less and more volume with the shape and atoms relaxed, at 0 K", "program": "dft", "known_error": "In our tests of r²SCAN on three strongly magnetic metals, the net moment's fall with pressure was within 12% of the measured one in two of them, but three times too small in YFe₂, and in 29 crystals whose d ln m/d ln V was 1 or more, another meta-GGA found no magnetic order in half, and typically differed by a factor of two in the rest."}, "caution": "Some of these results are doubtful; see the notes after them.", "values": {"log_moment_slope_with_log_volume": -0.65, "hydrostatic_bulk_modulus_GPa": 11.8}, "structure": {"cell": {"a": 15.373, "b": 15.609, "c": 9.225}, "sites": [["Ba", "16b", 0.1284, 0.091, 0.012], ["Ba", "16b", 0.1194, 0.0861, 0.5], ["As", "8a", 0, 0, 0.2358]], "relaxed_in": "r²SCAN+rVV10", "starting_structure": "a calculated one from the Alexandria database"}, "ground_state": {"method": "r²SCAN+rVV10", "program": "dft", "energy_above_hull_meV_per_atom": 60, "magnetic_order": "ferromagnetic", "kind_of_order_is_decided_in_this_method": false}, "notes_on_the_results": {"notes": ["With 2% less and more volume (steps of 0.02 in ln V), and the shape and atoms relaxed, in the same magnetic order, the pressure changes by +0.24 and −0.24 GPa, which is a bulk modulus of 11.8 GPa. Each 1% of volume changes a by 0.30%, b by 0.30% and c by 0.40%.", "The integral of the spin density's size, which is 0.48 μB per atom, changes by +1.34% when squeezed and by −1.27% when stretched, so d ln m/d ln V is −0.65. The net moment changes by +0.004 and −0.003 μB per formula unit.", "Its elastic constants didn't settle whether the structure is mechanically stable, and these results are for it with its symmetry kept.", "The remaining notes are on the crystal's structure and ground state.", "DFT often gives a metal weak moments that the real one lacks, so this one's may not be real.", "The ground state's bands, in r²SCAN+rVV10, touch or overlap only slightly, and that functional can close a real gap."]}, "run_times": {"this_property": ["r²SCAN+rVV10 relaxation in a fixed cell, 6 runs (10 atoms, 192 k-points, spin-polarised): from 1.8 min (1 step) to 4.0 min (4 steps) on 16 vCPUs (Intel Xeon), summing to 18 min."]}}